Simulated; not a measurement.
{"formula": "CrNbO4", "space_group": "I4_1md", "property": "electronic permittivity and Born charges", "method": {"name": "HSE06 perturbation theory, with the ions held, on the structure from r²SCAN+U (U = 1 eV on Cr), in its magnetic order and averaged over that order's domains", "program": "dft", "known_error": "In our tests of HSE06 on 15 magnetic insulators, beside four in which it gave no value or didn't finish, the electronic permittivity was typically 6% from the measured one, and no crystal's mean error was much over 10%, except in two compounds of Eu, whose values were 20 and 51% too high."}, "notes": ["The indices and the reflectance, at normal incidence, hold well below the gap and above the vibrations, and the polarisability is by Clausius and Mossotti's relation. A single permittivity is a mean over directions, and the single index and the reflectance follow from the mean electronic permittivity. The principal indices are listed lowest first, and the birefringence is their spread.", "Tensors have x along a and y in the plane of a and b, and a Born tensor is that of the atom at its site's listed position, with a row for each direction of the field. An element's sites are numbered in the structure's order.", "The structure's stability wasn't tested in HSE06.", "The remaining notes are on the crystal's structure and ground state.", "In our tests on oxides, the gap in r²SCAN with a U missed measured ones by 0.5 eV on average, and was about as often too wide as too narrow.", "r²SCAN+U can choose the wrong magnetic order, or give one to a crystal that really has none."], "caution": "The crystal's structure or ground state is in some doubt; see the notes after the results.", "values": {"electronic_permittivity": 5.39, "refractive_index": 2.32, "principal_refractive_indices": [2.288, 2.288, 2.389], "birefringence": 0.101, "reflectance_below_the_gap": 0.158, "electronic_polarisability_Å3_per_formula_unit": 9.28, "electronic_permittivity_tensor": [[5.23, 0, 0], [0, 5.23, 0], [0, 0, 5.71]], "born_charges_e": [{"site": "Cr", "mean": 3.56, "tensor": [[4.14, 0, 0], [0, 2.42, 0], [0, 0, 4.14]]}, {"site": "Nb", "mean": 7.28, "tensor": [[7.78, 0, 0], [0, 6.63, 0], [0, 0, 7.43]]}, {"site": "O1", "mean": -3.0, "tensor": [[-1.2, 0, 0], [0, -4.74, -0.55], [0, -0.18, -3.06]]}, {"site": "O2", "mean": -2.42, "tensor": [[-1.1, 0, 0], [0, -3.44, 0.81], [0, 0.4, -2.73]]}]}, "structure": {"cell": {"a": 6.589, "c": 6.025}, "sites": [["Cr", "4a", 0, 0, 0], ["Nb", "4a", 0, 0, 0.4891], ["O", "8b", 0, 0.1953, 0.753], ["O", "8b", 0, 0.1987, 0.2573]], "relaxed_in": "r²SCAN+U (U = 1 eV on Cr)", "starting_structure": "a calculated one from the Materials Project"}, "ground_state": {"method": "r²SCAN+U", "program": "dft", "energy_above_hull_meV_per_atom": 8, "magnetic_order": "antiferromagnetic"}, "notes_on_the_results": {"notes": ["The remaining notes are on the crystal's structure and ground state.", "The crystal lies 8 meV per atom above another structure of this formula, one from Alexandria in space group C2/m."]}, "run_times": {"this_property": ["HSE06 single point (24 atoms, 18 k-points, spin-polarised): 24 s on 16 vCPUs (AMD EPYC).", "HSE06 DFPT permittivity and Born charges with their ground state (24 atoms, 18 k-points, further k-points of its own for the field's response, spin-polarised): 4.9 min on 32 vCPUs (Intel Xeon).", "Together these used 2.7 vCPU-hours."]}}